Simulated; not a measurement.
{"formula": "Sr2Bi2O5", "space_group": "P2_1/m", "property": "point defect", "of": {"defect": "O vacancy", "site": ["O", "4f", 0.1719, 0.5106, 0.4091]}, "method": {"name": "HSE06 supercell at one k-point, with the atoms held where r²SCAN left them after a search in PBEsol, and corrected for its size", "program": "VASP 6.6.1, with our DFT code for the band gap and the permittivities, and pydefect 0.10.1 for the correction", "known_error": "Seven anion vacancies' levels were 0.5 eV from measured ones on average."}, "notes": ["Only the nearest neighbours are listed, so longer bonds may be left out.", "In such a compound of Bi, HSE06's gap may be too wide as well as too narrow, and the levels' depths err with it."], "caution": "Some of these results are doubtful; see the notes after them.", "structure": {"cell": {"a": 7.433, "b": 6.186, "c": 7.666, "beta": 104.49}, "sites": [["Sr", "2e", 0.1058, 0.25, 0.1495], ["Sr", "2e", 0.1325, 0.25, 0.6579], ["Bi", "2e", 0.617, 0.25, 0.0364], ["Bi", "2e", 0.6333, 0.25, 0.5256], ["O", "2e", 0.5162, 0.25, 0.7518], ["O", "4f", 0.1719, 0.5106, 0.4091], ["O", "4f", 0.1865, 0.5106, 0.9276]], "relaxed_in": "r²SCAN", "starting_structure": "a calculated one from the Materials Project"}, "values": {"host_band_gap_eV": 3.21, "stable_charges": [2, 1, 0], "further_charges_may_be_stable": true, "transition_levels": [{"charges": "+2/+1", "above_valence_band_eV": 1.59, "below_conduction_band_eV": 1.62}, {"charges": "+1/0", "above_valence_band_eV": 1.95, "below_conduction_band_eV": 1.26}]}, "ground_state": {"method": "r²SCAN", "program": "our DFT code", "energy_above_hull_meV_per_atom": 0, "magnetic_order": "none"}, "notes_on_the_results": {"notes": ["Charges from +2 to 0 were calculated, in a supercell of 54 atoms whose images lie 9.7 Å apart. There, at one mean-value k-point, away from Γ, VASP relaxed ten defect structures with PBEsol, and then, with r²SCAN, the best at each charge that the defect held. A relaxation stops, often at its first step in the second functional, once it is predicted to gain under 4 meV more in the first or 8 meV in the second, and that gain is counted. One that runs out of steps may have up to 50 meV left. The size correction (after Kumagai and Oba) uses a static permittivity of 8.6 to 10.5 by axis. Of three sites it is on the one that is lowest at a charge of +2, by 0.17 and 1.28 eV in PBEsol. Its other charges were started only there, and on another site its levels may differ.", "VASP then ran HSE06 on three of the defect's structures and on the perfect cell, with the atoms held. Those are the states that were stable in r²SCAN or might become so, and the hybrid hasn't tested any other charge. The valence-band top is the perfect cell's highest level, moved by r²SCAN's step from its k-point to the true top, and the gap of 3.2 eV is HSE06's by our DFT code. These values leave out spin–orbit coupling, which narrows the ground state's gap by 0.06 eV.", "As the Fermi level rises through the gap, the defect's charge goes from +2 to +1, then 0. (+2/+1) lies 1.59 eV above the valence-band top and 1.62 eV below the conduction-band bottom. (+1/0) lies 1.95 eV above the valence-band top and 1.26 eV below the conduction-band bottom. No negative state was found to be stable in the gap.", "Counting from the valence-band top, the study from r²SCAN's energies, in the same gap, has (+2/+1) at 1.48 eV; (+1/0) at 1.89 eV.", "At a charge of +2, one O atom nearby moves 1.1 Å towards the site, and then has 2 Bi at 2.14 to 2.18 Å and 2 Sr at 2.75 to 2.82 Å. At a charge of +1, with one unpaired electron and 67% of the atoms' spin on one Bi, its nearest Bi (at first 2.04 Å away) moves by under 0.05 Å on average. At a charge of 0, its nearest Bi (at first 2.04 Å away) moves about 0.15 Å inwards.", "No run was made at a negative charge, since the search stops where PBEsol shows no level of the defect's own for more electrons, so such a state isn't ruled out.", "The remaining notes are on the crystal's structure and ground state.", "Without spin–orbit coupling, a wide gap in r²SCAN of an oxide of Bi is typically within about 10% of the measured edge of absorption."]}, "run_times": {"this_property": ["Our DFT code, r²SCAN single point (18 atoms, 24 k-points): 19 s on 4 vCPUs (Intel Xeon Platinum 8259CL).", "Our DFT code, HSE06 single point with band energies (18 atoms, 24 k-points, bands at 3 k-points): 1.8 min on 16 vCPUs (AMD EPYC).", "Our DFT code, r²SCAN single point with band energies (18 atoms, 75 k-points, bands at 4 k-points): 19 s on 4 vCPUs (AMD EPYC).", "Our DFT code, r²SCAN DFPT Γ-point phonons, permittivity and Born charges with their ground state (18 atoms, 48 k-points, further k-points of its own for the field's response): 92 s on 16 vCPUs (AMD EPYC).", "pydefect, finite-size charge corrections, 10 runs: 2 to 3 s each on 4 vCPUs, summing to 24 s.", "Its runs, timed or not, include those on the perfect crystal, and the semilocal search for the defect's structures."]}}